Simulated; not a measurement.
{"formula": "FeIr4CuGa2", "space_group": "P4/mmm", "property": "plasma frequency and Fermi velocity", "method": {"name": "r²SCAN", "program": "The DFT code and BoltzTraP2 26.3.1", "known_error": "In our tests on 28 metals, its plasma frequencies missed the measured ones by 13% in the median and were mostly too high, most of all in the magnets Fe and FeSn, at 1.7 and 2.6 times the measured."}, "notes": ["BoltzTraP2 interpolated the bands from 450 irreducible k-points. The sums over the Fermi surface are at 300 K, without spin–orbit coupling. The plasma frequency is Drude's, unscreened. All electrons are taken to have one mean free path λ, which isn't calculated. Correlations that make electrons heavier are left out.", "These are the figures of the magnetic order that is given, and can change much with that order.", "The remaining notes are on the crystal's structure and ground state.", "r²SCAN puts the magnetic metals Cr, Fe and Co too low in energy beside many of their compounds, so one that has been made can seem unstable, most of all where that element is among its competing phases.", "r²SCAN can give a metal moments that are too large, or that the real one lacks, and can choose the wrong order."], "structure": {"cell": {"a": 4.24, "c": 5.994}, "sites": [["Fe", "1a", 0, 0, 0], ["Ir", "4i", 0, 0.5, 0.2495], ["Cu", "1d", 0.5, 0.5, 0.5], ["Ga", "1b", 0, 0, 0.5], ["Ga", "1c", 0.5, 0.5, 0]], "relaxed_in": "r²SCAN", "starting_structure": "a calculated one from the Open Quantum Materials Database"}, "values": {"plasma_frequency_eV": 5.18, "rms_fermi_velocity_1e5_m_per_s": 6.08, "resistivity_times_mean_free_path_1e-16_ohm_m2": 12.6, "lowest_plasma_frequency_eV": 4.95, "highest_plasma_frequency_eV": 5.3, "resistivity_times_mean_free_path_along_best_axis_1e-16_ohm_m2": 11.9, "resistivity_times_mean_free_path_along_worst_axis_1e-16_ohm_m2": 14.3, "spin_polarisation_of_current_percent": 50}, "ground_state": {"method": "r²SCAN", "program": "dft", "energy_above_hull_meV_per_atom": 13, "magnetic_order": "ferromagnetic"}, "notes_on_the_results": {"notes": ["The plasma frequency is 5.30 eV in the ab plane and 4.95 along c, with a root mean square of 5.18.", "The resistivity times λ is 11.9 × 10⁻¹⁶ Ω m² in the ab plane and 14.3 along c, with a harmonic mean of 12.6.", "The mean plasma frequency is 4.49 eV for the majority spin and 2.59 eV for the minority spin, which add in squares. In these sums the two spins have 0.17 and 0.21 states per eV and atom, with root-mean-square velocities of 7.85 and 4.10 × 10⁵ m/s. With one relaxation time, the current's spin polarisation is 50%, in favour of the majority spin."]}, "run_times": {"this_property": ["r²SCAN single point with band energies, 5 runs (8 atoms, 784 k-points, spin-polarised): from 10 s (bands at 75 k-points) to 23 s (bands at 320 k-points) on 16 vCPUs (AMD EPYC), summing to 91 s.", "BoltzTraP2, band interpolation and Boltzmann transport, 3 runs (8 atoms): from 27 s (12 bands, 189 irreducible k-points) to 30 s (11 bands, 75 irreducible k-points) on 4 vCPUs (AMD EPYC), summing to 86 s.", "Together these used 30 vCPU-minutes."]}}